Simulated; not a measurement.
{"formula": "CaSn3Te4", "space_group": "Cmmm", "property": "electric field gradients and quadrupole couplings", "method": {"name": "r²SCAN+rVV10", "program": "dft", "known_error": "In our tests on 74 crystals, 83 quadrupole couplings of various elements lay typically 10% from the measured ones, and within 25% four times in five, though small ones can be far off."}, "notes": ["The gradients are for atoms at rest. Vzz is the tensor's principal value of largest size. A coupling is the size of eQVzz/h, for the isotope's tabulated quadrupole moment Q (Stone, IAEA, INDC(NDS)-0833, 2021). A site's number counts its element's sites in the structure's order.", "Spin–orbit coupling is left out, which can move the gradients at and beside Sn and Te. In our tests it moved some heavy elements' by next to nothing, and Bi's in Bi₂Se₃ by over half.", "The remaining notes are on the crystal's structure and ground state.", "With spin–orbit coupling a gap in r²SCAN+rVV10 is usually too narrow, so it needn't be nearer the real one than the gap without."], "caution": "The crystal's structure or ground state is in some doubt; see the notes after the results.", "values": {"sites": {"Ca": {"Vzz_1e21_V_per_m2": -0.055, "asymmetry": 0.12, "Vzz_axis": "along a", "isotope": "43Ca", "quadrupole_coupling_size_MHz": 0.054, "highest_NQR_line_MHz": 0.012}, "Sn1": {"Vzz_1e21_V_per_m2": 0.89, "asymmetry": 0.73}, "Sn2": {"Vzz_1e21_V_per_m2": 1.57, "asymmetry": 0.36}, "Te1": {"Vzz_1e21_V_per_m2": 13.4, "asymmetry": 0.18}, "Te2": {"Vzz_1e21_V_per_m2": -14.1, "asymmetry": 0.04}}}, "structure": {"cell": {"a": 9.003, "b": 12.719, "c": 4.484}, "sites": [["Ca", "2a", 0, 0, 0], ["Sn", "2b", 0.5, 0, 0], ["Sn", "4f", 0.25, 0.25, 0.5], ["Te", "4h", 0.2488, 0, 0.5], ["Te", "4i", 0, 0.2494, 0]], "relaxed_in": "r²SCAN+rVV10", "starting_structure": "a calculated one from the Alexandria database"}, "ground_state": {"method": "r²SCAN+rVV10", "program": "dft", "energy_above_hull_meV_per_atom": 30, "magnetic_order": "none"}, "notes_on_the_results": {"notes": ["The remaining notes are on the crystal's structure and ground state.", "In r²SCAN+rVV10, a gap as narrow as this crystal's is often half the real one, or less."]}, "run_times": {"this_property": ["r²SCAN+rVV10 single point with electric field gradients (8 atoms, 144 k-points): 11 s on 4 vCPUs (AMD EPYC)."]}}